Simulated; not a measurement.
{"formula": "BeCN2", "space_group": "I-4m2", "property": "point defect", "of": {"defect": "interstitial Li"}, "method": {"name": "DD-RSH-CAM supercell at one k-point, with the atoms held where r²SCAN left them after a search in PBEsol, and corrected for its size", "program": "VASP 6.6.1, with our DFT code for the band gap and the permittivities, and pydefect 0.10.1 for the correction"}, "notes": ["Charges from +1 to −3 were calculated, in a supercell of 80 atoms whose images lie 9.5 Å apart. There, at one mean-value k-point, away from Γ, VASP relaxed eleven defect structures with PBEsol, and then, with r²SCAN, the best at each charge that the defect held. A relaxation stops, often at its first step in the second functional, once it is predicted to gain under 4 meV more in the first or 8 meV in the second, and that gain is counted. One that runs out of steps may have up to 50 meV left. The size correction (after Kumagai and Oba) uses a static permittivity of 4.4 to 10.4 by axis.", "Only its likeliest places were calculated, so a lower one may have been missed. Only the nearest neighbours are listed, so longer bonds may be left out.", "The remaining notes are on the crystal's structure and ground state.", "The gap in r²SCAN is typically 20 to 30% too narrow, by our tests."], "caution": "Some of these results are doubtful; see the notes after them.", "values": {"host_band_gap_eV": 6.46, "stable_charges": null, "transition_levels": null}, "structure": {"cell": {"a": 2.97, "c": 8.571}, "sites": [["Be", "2a", 0, 0, 0], ["C", "2c", 0, 0.5, 0.25], ["N", "4f", 0, 0.5, 0.1076]], "relaxed_in": "r²SCAN", "starting_structure": "a calculated one from the Alexandria database"}, "ground_state": {"method": "r²SCAN", "program": "our DFT code", "energy_above_hull_meV_per_atom": 57, "magnetic_order": "none"}, "notes_on_the_results": {"notes": ["VASP then ran DD-RSH-CAM on six of the defect's structures and on the perfect cell, with the atoms held. Those are the states that were stable in r²SCAN or might become so, and the hybrid hasn't tested any other charge. The valence-band top is the perfect cell's highest level, moved by r²SCAN's step from its k-point to the true top, and the gap of 6.5 eV is DD-RSH-CAM's by our DFT code. DD-RSH-CAM's share of exact exchange falls from 100% at short range to 29% at long range, which is the inverse of the crystal's electronic permittivity, and is half way between at 0.3 Å.", "The study in r²SCAN has these doubts. A charge more negative than 0 would be unusual for this defect, and isn't counted. By this method an electron also traps itself in the perfect crystal, by perhaps 0.74 eV, so no more than the rest of its depth binds it to the defect. Whether a charge more negative than 0 is stable isn't known, since that turns on an energy that this method can't give. The hybrid ran only on its structures, so a level beside a charge of −1 isn't settled here either.", "As the Fermi level rises through the gap, the defect's charge seems to go from +1 to −1, then −3. (+1/−1) isn't settled, and came out 4.27 eV above the valence-band top and 2.20 eV below the conduction-band bottom. It takes more than one electron at once (negative U), and there the charge 0 lies 0.44 eV higher. (−1/−3) isn't settled, and came out 4.90 eV above the valence-band top and 1.56 eV below the conduction-band bottom. It takes more than one electron at once (negative U), and there the charge −2 lies 0.69 eV higher.", "Counting from the valence-band top, the study from r²SCAN's energies, in HSE06's gap of 5.0 eV, has (+1/0) at 3.09 eV; (0/−1) unsettled at 3.69 eV; (−1/−3) at 4.16 eV. That puts (+1/0) 1.92 eV and (−1/−3) 0.84 eV below HSE06's conduction-band bottom. That study's energy at a charge of 0 isn't plain r²SCAN's, whose self-interaction tends to spread a carrier. The trapped electron's energy is taken from its orbital, as calculated in the same structure without that carrier. Not all of that study's levels are settled.", "At a charge of +1, it has 4 N at 1.82 Å. At a charge of −1, it has 5 N at 2.02 to 2.09 Å, 2 Be at 2.03 Å and 4 C at 2.09 to 2.36 Å. At a charge of −3, it has 5 N at 1.79 to 2.12 Å and 2 Be at 2.08 Å, and 2 Be atoms have moved 0.7 to 0.8 Å away from it.", "At a charge of −3, DD-RSH-CAM leaves a force of 0.8 eV/Å, net of any in the perfect cell, on an atom, so that state might gain up to some tenths of an eV by relaxing. With self-interaction taken out, the study in r²SCAN traps an electron 1.92 eV from the conduction-band bottom, at a charge of 0. Methods can differ by half an eV or more on such a carrier, even on one structure.", "At a charge of −1 or −3 the defect has more electrons than its kind usually holds. The extra electrons may be trapped on the host's atoms beside it, and no run shows whether they would be lower if trapped far away.", "The remaining notes are on the crystal's structure and ground state.", "The crystal lies 57 meV per atom above another structure of this formula, one from our own calculations in space group Cmc2_1."], "on_the_method": {"known_error": "This sort of defect wasn't checked systematically, but donors' levels deeper than 0.1 eV were 0.4 eV from measured ones on average, and anion vacancies' 0.2 eV."}}, "run_times": {"this_property": ["Our DFT code, r²SCAN DFPT permittivity and Born charges with their ground state (4 atoms, 243 k-points, further k-points of its own for the field's response): 7 s on 4 vCPUs (AMD EPYC).", "Our DFT code, RPA@r²SCAN dielectric matrix at one q-point with its ground state (4 atoms, 9 k-points, 339 empty bands, 150 eV screening cutoff): 4 s on 4 vCPUs (Intel Xeon).", "Our DFT code, DD-RSH-CAM single point (4 atoms, 147 k-points): 45 s on 16 vCPUs (Intel Xeon).", "Our DFT code, DD-RSH-CAM's screened stand-in single point with band energies (4 atoms, 147 k-points, bands at 4 k-points): 46 s on 16 vCPUs (Intel Xeon).", "Our DFT code, r²SCAN single point (4 atoms, 243 k-points): 4 s on 4 vCPUs (AMD EPYC).", "Our DFT code, HSE06 single point with band energies (4 atoms, 147 k-points, bands at 4 k-points): 41 s on 16 vCPUs (AMD EPYC).", "Our DFT code, r²SCAN single point with band energies (4 atoms, 512 k-points, bands at 4 k-points): 4 s on 4 vCPUs (AMD EPYC).", "Our DFT code, r²SCAN DFPT Γ-point phonons, permittivity and Born charges with their ground state (4 atoms, 243 k-points, further k-points of its own for the field's response): 11 s on 4 vCPUs (AMD EPYC).", "pydefect, finite-size charge corrections, 20 runs: 2 to 7 s each on 4 vCPUs, summing to 91 s.", "Its runs, timed or not, include those on the perfect crystal, and the semilocal search for the defect's structures."]}}